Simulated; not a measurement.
{"formula": "Sr6Rh2Sn", "space_group": "Immm", "property": "orbital make-up of the electronic states", "method": {"name": "r²SCAN, with Löwdin's projections of the states", "program": "our DFT code", "known_error": "In our tests on 61 crystals, our DFT code and VASP agreed within 0.05 eV on a centre and 1 point on a share nine times in ten, but another choice of orbitals often changes a share by 10 to 60% of itself, and typically moves a centre by 0.1 eV, or by 0.3 for an early metal's d and 0.7 for a metal's p."}, "notes": ["Our DFT code projects the states on free atoms' orbitals, made orthogonal by Löwdin's method, and our own script averages over energy, so counts and shares are approximate.", "A shell's centre is the mean energy of the middle 80% of its filled states, over all its element's atoms, and its marks are the means around their 10% and 90% points. Its count includes its share of the bonds, so a formally empty shell has one too.", "Energies are from the Fermi level, and states are counted down to −12 eV, or −17 for Sn 5s and Sn 5p. A shell may have gaps between its marks, so its centre is a mean and needn't be a level. Weight in a distant band can pull a mark far out, and the centre too.", "Densities of states are of both spins, and are converged to about 5%, except beside narrow peaks and in dips. Those at the Fermi level are averaged over about 0.1 eV, so beside a steep edge they take in its tail.", "The rest of the states lies in shells that aren't named, such as most elements' outer s, or in no orbital, as between the atoms. Most metals' empty p shells aren't projected on, so their neighbours' counts and shares take in part of that weight.", "The empty d shell of Sr is projected on for the shares, and not for the counts.", "The d shell of Sr is wide enough to take in part of the neighbours' states, so its weight at the Fermi level can be too high.", "These states are calculated without spin–orbit coupling, which would split Sn 5p.", "The remaining notes are on the crystal's structure and ground state.", "The magnetic orders were compared without spin–orbit coupling, which is strong on Rh, and can change which is lowest.", "r²SCAN can give a metal moments that are too large, or that the real one lacks, and can choose the wrong order."], "values": {"filled_shells": {"Rh 4d": {"electrons_per_atom": 8.9, "centre_eV": -1.71, "lower_mark_eV": -2.6, "upper_mark_eV": -0.8}, "Sn 5s": {"electrons_per_atom": 1.8, "centre_eV": -6.86, "lower_mark_eV": -7.1, "upper_mark_eV": -5.0}, "Sn 5p": {"electrons_per_atom": 4.2, "centre_eV": -1.37, "lower_mark_eV": -2.5, "upper_mark_eV": -0.6}}, "states_at_the_fermi_level_per_eV_per_atom": 0.32, "mean_states_per_eV_per_atom_in_ranges_from_the_fermi_level": {"−1.5 to 0 eV": 0.99, "−0.3 to 0 eV": 0.32, "0 to 0.3 eV": 0.47, "0 to 1.5 eV": 0.67}, "shares_at_the_fermi_level_percent": {"Sr 4d": 51, "Rh 4d": 16, "Sn 5p": 10, "Sn 5s": 1, "the rest": 23}, "states_at_the_fermi_level_per_eV_per_atom_of_its_element": {"Sr 4d": 0.24, "Rh 4d": 0.22, "Sn 5s": 0.015, "Sn 5p": 0.28}}, "structure": {"cell": {"a": 10.346, "b": 10.414, "c": 11.307}, "sites": [["Sr", "8l", 0, 0.2972, 0.2336], ["Sr", "8m", 0.1888, 0, 0.171], ["Sr", "8n", 0.2913, 0.3186, 0], ["Rh", "4g", 0, 0.1303, 0], ["Rh", "4i", 0, 0, 0.3869], ["Sn", "2b", 0, 0.5, 0.5], ["Sn", "2d", 0.5, 0, 0.5]], "relaxed_in": "r²SCAN", "starting_structure": "a calculated one from the Alexandria database"}, "ground_state": {"method": "r²SCAN", "program": "our DFT code", "energy_above_hull_meV_per_atom": 39, "magnetic_order": "ferromagnetic"}, "notes_on_the_results": {"notes": ["Within 1.5 eV of the Fermi level the density of states, per eV and atom and averaged over about 0.1 eV, is highest (2.18) at the lower end of that range. Within 1.5 eV of the Fermi level it is lowest (0.29) at −0.05 eV."]}, "run_times": {"this_property": ["Our DFT code, r²SCAN single point with density of states, 2 runs (18 atoms, 5×5×5 k-mesh, 9×9×9 k-mesh for the density of states, spin-polarised): 3.6 min each on 16 vCPUs (AMD EPYC).", "Of these, the runs added for the analysis of the shells (methods run: r²SCAN) used 58 vCPU-minutes.", "Of these, the runs added for the analysis of the Fermi level (methods run: r²SCAN) used 57 vCPU-minutes.", "A calculation may also rest on runs that weren't added for it."]}}